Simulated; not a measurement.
{"series": "A free film of θ (C2/m) Al2O3 with (100) faces, 6 layers of cations thick, in a 2×1 cell, at its crystal's own lattice, with n × (H2O taken up) on each face of the cell", "what_changes": "the number n", "about": "These values are gathered from the members' own records, and the series may have further members that aren't given here. A pair of members is compared in the methods that have both. The methods disagree on it if two put it in opposite orders, each by more than any stated margin, and it's otherwise too close to tell if one is within that margin. Signs are counted likewise. A percentage is null where the mean size is within the margin. Agreement between methods doesn't show that they're right.", "quantities": [{"quantity": "the mean surface energy of its two faces, against free H2O at 0 K, in J/m²", "methods_and_checks": ["Single points, in VASP unless another code is named, on r²SCAN+rVV10 structures that the learned potential PET-MAD searched, at 0 K with static nuclei. One-shot HSE06 is HSE06's energy and levels on r²SCAN+rVV10's orbitals, without self-consistency. r²SCAN+rVV10's adsorption energies of water, with no vibrations, against 10 heats measured on oxides' powders: 39% off on average (our mark is 25%), and 10 are too large in size; the changes between them are 59% off (mark 50%), and 26 of 33 go the right way. This missed our marks. r²SCAN+rVV10's adsorption energies of water and ammonia, with no vibrations, against 6 from thermal desorption off single faces of TiO2 and MgO: 24% off on average (our mark is 25%), and 5 are too large in size; the changes between them are 40% off (mark 50%), and 6 of 6 go the right way. This met our marks. r²SCAN+rVV10's surface energies with water, against 7 measured on powders: 62% off on average (our mark is 25%), and 0 are too large in size; the changes between them are 92% off (mark 50%), and 13 of 17 go the right way. This missed our marks. A search with twice the effort, from another seed, found a lower form, by over 0.02 J/m², in 3 of 34 films with an ending or moved ions that keep their phase. The largest gain was 0.09 J/m², or 8% of their mean surface energy. The records give the forms so found, but a film with no such start may have missed as much."], "members": [{"member": "n = 1", "r²SCAN+rVV10": 0.603, "r²SCAN": 0.455, "PBEsol": 0.391, "LDA": 0.438, "one-shot HSE06": 0.41}, {"member": "n = 2", "note": "The bare film that its change counts from lies on another cut of the crystal, so that change includes rearranging the film from one cut to the other.", "r²SCAN+rVV10": -0.125, "r²SCAN": -0.187, "PBEsol": -0.311, "LDA": -0.535, "one-shot HSE06": -0.124}, {"member": "n = 3", "note": "The bare film that its change counts from lies on another cut of the crystal, so that change includes rearranging the film from one cut to the other. Some of its molecules are on no cation, and its levels depend on how those are turned, so they aren't compared.", "r²SCAN+rVV10": -0.477, "r²SCAN": -0.485, "PBEsol": -0.663, "LDA": -1.042, "one-shot HSE06": -0.357}, {"member": "n = 5", "note": "The bare film that its change counts from lies on another cut of the crystal, so that change includes rearranging the film from one cut to the other. Some of its molecules are on no cation, and its levels depend on how those are turned, so they aren't compared.", "r²SCAN+rVV10": -1.35, "r²SCAN": -1.256, "PBEsol": -1.341, "LDA": -1.992, "one-shot HSE06": -0.995}], "agreement": {"margin": 0.02, "all methods": {"on_each_member's_sign": {"agree": 4, "disagree": 0}, "on_each_pair's_order": {"agree": 6, "disagree": 0}}, "r²SCAN against r²SCAN+rVV10": {"on_each_member's_sign": {"agree": 4, "disagree": 0}, "on_each_pair's_order": {"agree": 6, "disagree": 0}, "mean_difference": -0.031, "mean_absolute_difference_as_percent_of_the_mean_size": 12.2, "mean_absolute_difference_in_changes_between_members_as_percent_of_their_mean_size": 12.6}, "PBEsol against r²SCAN+rVV10": {"on_each_member's_sign": {"agree": 4, "disagree": 0}, "on_each_pair's_order": {"agree": 6, "disagree": 0}, "mean_difference": -0.144, "mean_absolute_difference_as_percent_of_the_mean_size": 23.2, "mean_absolute_difference_in_changes_between_members_as_percent_of_their_mean_size": 10.7}, "LDA against r²SCAN+rVV10": {"on_each_member's_sign": {"agree": 4, "disagree": 0}, "on_each_pair's_order": {"agree": 6, "disagree": 0}, "mean_difference": -0.446, "mean_absolute_difference_as_percent_of_the_mean_size": 69.7, "mean_absolute_difference_in_changes_between_members_as_percent_of_their_mean_size": 25.5}, "one-shot HSE06 against r²SCAN+rVV10": {"on_each_member's_sign": {"agree": 4, "disagree": 0}, "on_each_pair's_order": {"agree": 6, "disagree": 0}, "mean_difference": 0.0708, "mean_absolute_difference_as_percent_of_the_mean_size": 26.2, "mean_absolute_difference_in_changes_between_members_as_percent_of_their_mean_size": 28.4}}}, {"quantity": "the film's energy over the compound's usual crystal, against free H2O at 0 K, in meV per cation", "methods_and_checks": ["Single points, in VASP unless another code is named, on r²SCAN+rVV10 structures that the learned potential PET-MAD searched, at 0 K with static nuclei. One-shot HSE06 is HSE06's energy and levels on r²SCAN+rVV10's orbitals, without self-consistency. r²SCAN+rVV10's adsorption energies of water, with no vibrations, against 10 heats measured on oxides' powders: 39% off on average (our mark is 25%), and 10 are too large in size; the changes between them are 59% off (mark 50%), and 26 of 33 go the right way. This missed our marks. r²SCAN+rVV10's adsorption energies of water and ammonia, with no vibrations, against 6 from thermal desorption off single faces of TiO2 and MgO: 24% off on average (our mark is 25%), and 5 are too large in size; the changes between them are 40% off (mark 50%), and 6 of 6 go the right way. This met our marks. r²SCAN+rVV10's surface energies with water, against 7 measured on powders: 62% off on average (our mark is 25%), and 0 are too large in size; the changes between them are 92% off (mark 50%), and 13 of 17 go the right way. This missed our marks. A search with twice the effort, from another seed, found a lower form, by over 0.02 J/m², in 3 of 34 films with an ending or moved ions that keep their phase. The largest gain was 0.09 J/m², or 8% of their mean surface energy. The records give the forms so found, but a film with no such start may have missed as much."], "members": [{"member": "n = 1", "r²SCAN+rVV10": 179.0, "r²SCAN": 131.8, "PBEsol": 160.9, "LDA": 202.1, "one-shot HSE06": 114.6}, {"member": "n = 2", "note": "The bare film that its change counts from lies on another cut of the crystal, so that change includes rearranging the film from one cut to the other.", "r²SCAN+rVV10": 55.7, "r²SCAN": 22.8, "PBEsol": 42.1, "LDA": 37.2, "one-shot HSE06": 24.1}, {"member": "n = 3", "note": "The bare film that its change counts from lies on another cut of the crystal, so that change includes rearranging the film from one cut to the other. Some of its molecules are on no cation, and its levels depend on how those are turned, so they aren't compared.", "r²SCAN+rVV10": -4.0, "r²SCAN": -27.6, "PBEsol": -17.6, "LDA": -48.8, "one-shot HSE06": -15.4}, {"member": "n = 5", "note": "The bare film that its change counts from lies on another cut of the crystal, so that change includes rearranging the film from one cut to the other. Some of its molecules are on no cation, and its levels depend on how those are turned, so they aren't compared.", "r²SCAN+rVV10": -151.9, "r²SCAN": -158.2, "PBEsol": -132.6, "LDA": -209.8, "one-shot HSE06": -123.4}], "agreement": {"margin": 3.0, "all methods": {"on_each_member's_sign": {"agree": 4, "disagree": 0}, "on_each_pair's_order": {"agree": 6, "disagree": 0}}, "r²SCAN against r²SCAN+rVV10": {"on_each_member's_sign": {"agree": 4, "disagree": 0}, "on_each_pair's_order": {"agree": 6, "disagree": 0}, "mean_difference": -27.5, "mean_absolute_difference_as_percent_of_the_mean_size": 28.2, "mean_absolute_difference_in_changes_between_members_as_percent_of_their_mean_size": 12.5}, "PBEsol against r²SCAN+rVV10": {"on_each_member's_sign": {"agree": 4, "disagree": 0}, "on_each_pair's_order": {"agree": 6, "disagree": 0}, "mean_difference": -6.5, "mean_absolute_difference_as_percent_of_the_mean_size": 16.5, "mean_absolute_difference_in_changes_between_members_as_percent_of_their_mean_size": 10.7}, "LDA against r²SCAN+rVV10": {"on_each_member's_sign": {"agree": 4, "disagree": 0}, "on_each_pair's_order": {"agree": 6, "disagree": 0}, "mean_difference": -24.5, "mean_absolute_difference_as_percent_of_the_mean_size": 36.9, "mean_absolute_difference_in_changes_between_members_as_percent_of_their_mean_size": 25.6}, "one-shot HSE06 against r²SCAN+rVV10": {"on_each_member's_sign": {"agree": 4, "disagree": 0}, "on_each_pair's_order": {"agree": 6, "disagree": 0}, "mean_difference": -19.7, "mean_absolute_difference_as_percent_of_the_mean_size": 34.8, "mean_absolute_difference_in_changes_between_members_as_percent_of_their_mean_size": 28.4}}}, {"quantity": "the film's gap, in eV", "methods_and_checks": ["Single points, in VASP unless another code is named, on r²SCAN+rVV10 structures that the learned potential PET-MAD searched, at 0 K with static nuclei. One-shot HSE06 is HSE06's energy and levels on r²SCAN+rVV10's orbitals, without self-consistency. The crystals' ionisation energies in HSE06, one-shot or self-consistent, against 9 from photoemission on oxides and GaN: 7% off on average (our mark is 10%), and 3 are too large in size; the changes between them are 71% off (mark 50%), and 24 of 27 go the right way. This missed our marks. A search with twice the effort, from another seed, found a lower form, by over 0.02 J/m², in 3 of 34 films with an ending or moved ions that keep their phase. The largest gain was 0.09 J/m², or 8% of their mean surface energy. The records give the forms so found, but a film with no such start may have missed as much. With hydrogen on the faces, the levels depend on which of several nearly tied arrangements is lowest. In 33 of our first 94 watered films with several forms, those within 0.1 eV of each other differed by over 0.5 eV in the vacuum's step, and by up to 1.9 eV, or 30% of an ionisation energy. One-shot gaps are wider than self-consistent ones by 10% in TiO2, 32% in CeO2, and within 5% of them in our other compounds that had both."], "members": [{"member": "n = 1", "r²SCAN+rVV10": 4.67, "one-shot HSE06": 5.58}, {"member": "n = 2", "note": "The bare film that its change counts from lies on another cut of the crystal, so that change includes rearranging the film from one cut to the other.", "r²SCAN+rVV10": 5.63, "one-shot HSE06": 6.63}, {"member": "n = 3", "note": "The bare film that its change counts from lies on another cut of the crystal, so that change includes rearranging the film from one cut to the other. Some of its molecules are on no cation, and its levels depend on how those are turned, so they aren't compared."}, {"member": "n = 5", "note": "The bare film that its change counts from lies on another cut of the crystal, so that change includes rearranging the film from one cut to the other. Some of its molecules are on no cation, and its levels depend on how those are turned, so they aren't compared."}], "agreement": {"margin": 0.05, "one-shot HSE06 against r²SCAN+rVV10": {"on_each_member's_sign": {"agree": 2, "disagree": 0}, "on_each_pair's_order": {"agree": 1, "disagree": 0}, "mean_difference": 0.955, "mean_absolute_difference_as_percent_of_the_mean_size": 18.5, "mean_absolute_difference_in_changes_between_members_as_percent_of_their_mean_size": 9.4}}}, {"quantity": "the crystal's ionisation energy through the film's faces, as their mean, in eV", "methods_and_checks": ["Single points, in VASP unless another code is named, on r²SCAN+rVV10 structures that the learned potential PET-MAD searched, at 0 K with static nuclei. One-shot HSE06 is HSE06's energy and levels on r²SCAN+rVV10's orbitals, without self-consistency. The crystals' ionisation energies in HSE06, one-shot or self-consistent, against 9 from photoemission on oxides and GaN: 7% off on average (our mark is 10%), and 3 are too large in size; the changes between them are 71% off (mark 50%), and 24 of 27 go the right way. This missed our marks. A search with twice the effort, from another seed, found a lower form, by over 0.02 J/m², in 3 of 34 films with an ending or moved ions that keep their phase. The largest gain was 0.09 J/m², or 8% of their mean surface energy. The records give the forms so found, but a film with no such start may have missed as much. With hydrogen on the faces, the levels depend on which of several nearly tied arrangements is lowest. In 33 of our first 94 watered films with several forms, those within 0.1 eV of each other differed by over 0.5 eV in the vacuum's step, and by up to 1.9 eV, or 30% of an ionisation energy. One-shot gaps are wider than self-consistent ones by 10% in TiO2, 32% in CeO2, and within 5% of them in our other compounds that had both."], "members": [{"member": "n = 1", "r²SCAN+rVV10": 5.77, "one-shot HSE06": 6.61}, {"member": "n = 2", "note": "The bare film that its change counts from lies on another cut of the crystal, so that change includes rearranging the film from one cut to the other.", "r²SCAN+rVV10": 7.08, "one-shot HSE06": 7.92}, {"member": "n = 3", "note": "The bare film that its change counts from lies on another cut of the crystal, so that change includes rearranging the film from one cut to the other. Some of its molecules are on no cation, and its levels depend on how those are turned, so they aren't compared."}, {"member": "n = 5", "note": "The bare film that its change counts from lies on another cut of the crystal, so that change includes rearranging the film from one cut to the other. Some of its molecules are on no cation, and its levels depend on how those are turned, so they aren't compared."}], "agreement": {"margin": 0.05, "one-shot HSE06 against r²SCAN+rVV10": {"on_each_member's_sign": {"agree": 2, "disagree": 0}, "on_each_pair's_order": {"agree": 1, "disagree": 0}, "mean_difference": 0.84, "mean_absolute_difference_as_percent_of_the_mean_size": 13.1, "mean_absolute_difference_in_changes_between_members_as_percent_of_their_mean_size": 0.0}}}, {"quantity": "the energy of the change from the bare film, against free H2O at 0 K, in eV for each (H2O taken up)", "methods_and_checks": ["Single points, in VASP unless another code is named, on r²SCAN+rVV10 structures that the learned potential PET-MAD searched, at 0 K with static nuclei. One-shot HSE06 is HSE06's energy and levels on r²SCAN+rVV10's orbitals, without self-consistency. r²SCAN+rVV10's adsorption energies of water, with no vibrations, against 10 heats measured on oxides' powders: 39% off on average (our mark is 25%), and 10 are too large in size; the changes between them are 59% off (mark 50%), and 26 of 33 go the right way. This missed our marks. r²SCAN+rVV10's adsorption energies of water and ammonia, with no vibrations, against 6 from thermal desorption off single faces of TiO2 and MgO: 24% off on average (our mark is 25%), and 5 are too large in size; the changes between them are 40% off (mark 50%), and 6 of 6 go the right way. This met our marks. r²SCAN+rVV10's surface energies with water, against 7 measured on powders: 62% off on average (our mark is 25%), and 0 are too large in size; the changes between them are 92% off (mark 50%), and 13 of 17 go the right way. This missed our marks. A search with twice the effort, from another seed, found a lower form, by over 0.02 J/m², in 3 of 34 films with an ending or moved ions that keep their phase. The largest gain was 0.09 J/m², or 8% of their mean surface energy. The records give the forms so found, but a film with no such start may have missed as much."], "members": [{"member": "n = 1", "r²SCAN+rVV10": -0.804, "r²SCAN": -0.694, "PBEsol": -0.691, "LDA": -0.965, "one-shot HSE06": -0.541}, {"member": "n = 2", "note": "The bare film that its change counts from lies on another cut of the crystal, so that change includes rearranging the film from one cut to the other.", "r²SCAN+rVV10": -1.142, "r²SCAN": -1.001, "PBEsol": -1.058, "LDA": -1.472, "one-shot HSE06": -0.813}, {"member": "n = 3", "note": "The bare film that its change counts from lies on another cut of the crystal, so that change includes rearranging the film from one cut to the other. Some of its molecules are on no cation, and its levels depend on how those are turned, so they aren't compared.", "r²SCAN+rVV10": -1.0, "r²SCAN": -0.869, "PBEsol": -0.944, "LDA": -1.325, "one-shot HSE06": -0.7}, {"member": "n = 5", "note": "The bare film that its change counts from lies on another cut of the crystal, so that change includes rearranging the film from one cut to the other. Some of its molecules are on no cation, and its levels depend on how those are turned, so they aren't compared.", "r²SCAN+rVV10": -0.955, "r²SCAN": -0.835, "PBEsol": -0.842, "LDA": -1.182, "one-shot HSE06": -0.679}], "agreement": {"margin": 0.03, "all methods": {"on_each_member's_sign": {"agree": 4, "disagree": 0}, "on_each_pair's_order": {"agree": 5, "disagree": 0, "too_close_to_tell": 1}}, "r²SCAN against r²SCAN+rVV10": {"on_each_member's_sign": {"agree": 4, "disagree": 0}, "on_each_pair's_order": {"agree": 6, "disagree": 0}, "mean_difference": 0.126, "mean_absolute_difference_as_percent_of_the_mean_size": 12.9, "mean_absolute_difference_in_changes_between_members_as_percent_of_their_mean_size": 9.8}, "PBEsol against r²SCAN+rVV10": {"on_each_member's_sign": {"agree": 4, "disagree": 0}, "on_each_pair's_order": {"agree": 6, "disagree": 0}, "mean_difference": 0.0915, "mean_absolute_difference_as_percent_of_the_mean_size": 9.4, "mean_absolute_difference_in_changes_between_members_as_percent_of_their_mean_size": 18.9}, "LDA against r²SCAN+rVV10": {"on_each_member's_sign": {"agree": 4, "disagree": 0}, "on_each_pair's_order": {"agree": 6, "disagree": 0}, "mean_difference": -0.261, "mean_absolute_difference_as_percent_of_the_mean_size": 26.7, "mean_absolute_difference_in_changes_between_members_as_percent_of_their_mean_size": 57.1}, "one-shot HSE06 against r²SCAN+rVV10": {"on_each_member's_sign": {"agree": 4, "disagree": 0}, "on_each_pair's_order": {"agree": 5, "disagree": 0, "too_close_to_tell": 1}, "mean_difference": 0.292, "mean_absolute_difference_as_percent_of_the_mean_size": 29.9, "mean_absolute_difference_in_changes_between_members_as_percent_of_their_mean_size": 21.0}}}, {"quantity": "the mean surface stress, in N/m", "methods_and_checks": ["Single points, in VASP unless another code is named, on r²SCAN+rVV10 structures that the learned potential PET-MAD searched, at 0 K with static nuclei. One-shot HSE06 is HSE06's energy and levels on r²SCAN+rVV10's orbitals, without self-consistency. It hasn't been checked against measurements. A search with twice the effort, from another seed, found a lower form, by over 0.02 J/m², in 3 of 34 films with an ending or moved ions that keep their phase. The largest gain was 0.09 J/m², or 8% of their mean surface energy. The records give the forms so found, but a film with no such start may have missed as much."], "members": [{"member": "n = 1", "r²SCAN+rVV10": 2.53}, {"member": "n = 2", "note": "The bare film that its change counts from lies on another cut of the crystal, so that change includes rearranging the film from one cut to the other.", "r²SCAN+rVV10": 0.07}, {"member": "n = 3", "note": "The bare film that its change counts from lies on another cut of the crystal, so that change includes rearranging the film from one cut to the other. Some of its molecules are on no cation, and its levels depend on how those are turned, so they aren't compared.", "r²SCAN+rVV10": 0.16}, {"member": "n = 5", "note": "The bare film that its change counts from lies on another cut of the crystal, so that change includes rearranging the film from one cut to the other. Some of its molecules are on no cation, and its levels depend on how those are turned, so they aren't compared.", "r²SCAN+rVV10": 0.74}]}]}